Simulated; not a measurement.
{"formula": "La2Pd2GeSb", "space_group": "P-6m2", "property": "Mössbauer parameters", "of": {"nucleus": "121Sb"}, "method": {"name": "r²SCAN", "program": "dft", "known_error": "In our tests its isomer shifts missed 16 measured ones by 0.5 mm/s on average, and its quadrupole couplings missed 83 measured ones of various elements, three of them Sb's, by 10% in the median."}, "notes": ["The parameters are for atoms at rest. Velocities are for the γ ray of 37.13 keV. The coupling is eQVzz, for the ground level's tabulated quadrupole moment Q of −543 mb (Stone, IAEA, INDC(NDS)-0833, 2021).", "The isomer shift is against InSb, from the density at the nucleus by a straight line that is fitted to the measured shifts of 16 sites. In our tests that line put InSb itself at +0.47 mm/s, and not at zero. How well it ranks similar crystals hasn't been tested.", "Spin–orbit coupling is left out, which can move the gradients at and beside Sb. In our tests it moved some heavy elements' by next to nothing, and Bi's in Bi₂Se₃ by over half."], "values": {"sites": {"Sb": {"isomer_shift_mm_per_s": 1.96, "quadrupole_coupling_mm_per_s": 4.52, "Vzz_1e21_V_per_m2": -10.3, "asymmetry": 0, "Vzz_axis": "along c"}}}, "structure": {"cell": {"a": 4.479, "c": 8.471}, "sites": [["La", "2g", 0, 0, 0.2632], ["Pd", "1c", "1/3", "2/3", 0], ["Pd", "1f", "2/3", "1/3", 0.5], ["Ge", "1d", "1/3", "2/3", 0.5], ["Sb", "1e", "2/3", "1/3", 0]], "relaxed_in": "r²SCAN", "starting_structure": "a calculated one from the Open Quantum Materials Database"}, "ground_state": {"method": "r²SCAN", "program": "dft", "energy_above_hull_meV_per_atom": 24, "magnetic_order": "none"}, "notes_on_the_results": {"notes": ["By Löwdin's projections, Sb's valence shell holds 1.50 s and 3.81 p electrons, of which the p orbital along the axis of Vzz holds 1.37 electrons, and the two across it 1.22 each on average. These counts move charge from anions to cations, so they compare only between sites with like neighbours, and to about 0.03 electron. In our tests an imbalance of under 0.2 electron followed the gradient poorly. In a few test crystals an s electron was worth about −19 mm/s of shift, and a p electron +1."]}, "run_times": {"this_property": ["r²SCAN single point with electric field gradients (6 atoms, 3,240 k-points): 21 s on 16 vCPUs (Intel Xeon).", "r²SCAN single point with electric field gradients (6 atoms, 1,568 k-points): 27 s on 4 vCPUs (AMD EPYC).", "r²SCAN single point (6 atoms, 726 k-points): 23 s on 4 vCPUs (AMD EPYC).", "Together these used 8.9 vCPU-minutes."]}}